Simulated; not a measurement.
{"formula": "NbW5Mo4", "space_group": "P4/mmm", "property": "relaxed structure and formation energy", "method": {"name": "r²SCAN", "program": "dft", "known_error": "On alloys and other crystals with few anions or none in our tests, it missed measured formation enthalpies by 0.05 eV per atom and volumes by 1.5% on average. Its competing phases and elements may have used any of our builds. Put on one zero, their energies agreed within 0.13 meV per atom in nine of ten, but about one magnetic run in fifty ended in another state."}, "notes": ["A learned potential took the relaxation's first steps, and DFT finished it. No distortion of lower symmetry was looked for, except any that an order of spins or orbitals brings, so the crystal may be unstable against one.", "The values with spin–orbit coupling rest on a further run, with no atom moved. All the others leave it out.", "The hull is built from a list of measured and predicted phases of these elements, in the same method. Most of those were relaxed by a learned potential and then loosely by DFT, which in a few left the potential's cell as it was.", "In our tests the cohesive energies of 22 transition metals missed by 0.4 eV per atom on average, and a compound carries its elements' errors in proportion.", "The states at the Fermi level are averaged over about 0.1 eV.", "A label such as W1 counts that element's sites, in the structure's order.", "The formation energy is relative to bcc Nb, bcc W and bcc Mo.", "Our list of phases has no other structure of this formula, so none was compared."], "values": {"formation_energy_eV_per_atom": -0.023, "energy_above_hull_meV_per_atom": 25, "cohesive_energy_eV_per_atom": 6.9, "band_gap_eV": 0.0, "states_at_fermi_level_per_eV_per_atom": 0.46, "unenhanced_sommerfeld_coefficient_mJ_per_K2_per_mol_of_atoms": 1.1, "density_g_per_cm3": 14.51, "volume_Å3_per_atom": 15.98, "magnetic_order": "none", "formation_energy_with_spin_orbit_eV_per_atom": -0.013, "band_gap_with_spin_orbit_eV": 0.0, "states_at_fermi_level_with_spin_orbit_per_eV_per_atom": 0.46, "dimensions_of_bonding": 3, "is_polar": false, "nearest_neighbours_Å": {"W–Mo": 2.73, "Nb–W": 2.79}, "neighbours": {"Nb": "8 W at 2.79 Å, 4 Nb at 3.17 Å and 2 Mo at 3.21 Å", "W1": "8 Mo at 2.74 Å and 6 W (2 at 3.15 and 4 at 3.17 Å)", "W2": "4 Mo at 2.73 Å, 4 Nb at 2.79 Å and 6 W (1 at 3.15, 4 at 3.17 and 1 at 3.31 Å)", "W3": "8 Mo (4 at 2.74 and 4 at 2.75 Å) and 6 W (2 at 3.15 and 4 at 3.17 Å)", "Mo1": "8 W (4 at 2.73 and 4 at 2.75 Å), 5 Mo (1 at 3.16 and 4 at 3.17 Å) and 1 Nb at 3.21 Å", "Mo2": "8 W at 2.74 Å and 6 Mo (2 at 3.16 and 4 at 3.17 Å)"}, "lowest_mixture_of_other_formulas": [{"formula": "NbW5Mo6", "space_group": "Immm", "share_of_atoms": 0.6, "formation_energy_eV_per_atom": -0.044, "structure_is_from": "Alexandria"}, {"formula": "Nb2W3Mo4", "space_group": "P-3m1", "share_of_atoms": 0.225, "formation_energy_eV_per_atom": -0.096, "structure_is_from": "Alexandria"}, {"formula": "W", "share_of_atoms": 0.175}], "energy_above_that_mixture_meV_per_atom": 25}, "structure": {"cell": {"a": 3.171, "c": 15.888}, "sites": [["Nb", "1a", 0, 0, 0], ["W", "1d", 0.5, 0.5, 0.5], ["W", "2h", 0.5, 0.5, 0.104], ["W", "2h", 0.5, 0.5, 0.302], ["Mo", "2g", 0, 0, 0.2021], ["Mo", "2g", 0, 0, 0.4007]], "relaxed_in": "r²SCAN", "before_relaxation": {"source": "a calculated one from the Alexandria database", "space_group": "P4/mmm", "cell": {"a": 3.182, "c": 16.022}, "sites": [["Nb", "1a", 0, 0, 0], ["W", "1d", 0.5, 0.5, 0.5], ["W", "2h", 0.5, 0.5, 0.1042], ["W", "2h", 0.5, 0.5, 0.302], ["Mo", "2g", 0, 0, 0.2021], ["Mo", "2g", 0, 0, 0.4007]]}}, "notes_on_the_results": {"notes": ["No lower state came from starting with parallel spins."]}, "run_times": {"relaxation_and_ground_state": ["The learned potential PET-MAD, first guess at the structure, which DFT may not use (10 atoms): 17 s on 4 vCPUs (AMD EPYC).", "r²SCAN single point, 5 runs (10 atoms): from 12 s (256 k-points, light settings) to 15 s (256 k-points, spin-polarised, light settings) on 4 vCPUs (AMD EPYC), summing to 69 s.", "r²SCAN relaxation, 2 runs (10 atoms): 11 s (576 k-points, 4 steps) and 13 s (288 k-points, 5 steps) on 16 vCPUs (AMD EPYC).", "r²SCAN single point with band energies (10 atoms, 288 k-points, bands at 162 k-points): 10 s on 16 vCPUs (AMD EPYC).", "r²SCAN single point with density of states (10 atoms, 162 k-points, 1,296-point k-mesh for the density of states): 18 s on 4 vCPUs (AMD EPYC).", "r²SCAN+SOC single point with density of states (10 atoms, 162 k-points, 1,296-point k-mesh for the density of states): 33 s on 16 vCPUs (AMD EPYC).", "Together these used 25 vCPU-minutes."]}}